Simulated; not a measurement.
{"molecule": "Co(CO)(NO)(SMe2)", "what": "The cross section and rate for the ionisation of carbonyl(dimethyl sulfide)(nitrosyl)cobalt by electrons, with its polarisability, in the gas", "formula": "C3H6CoNO2S", "ligands": {"CO": "carbonyl", "NO": "nitrosyl", "SMe2": "dimethyl sulfide"}, "about": "Each species is calculated as one molecule in vacuum, in its lowest form found. Molecules are chosen to fill series, and some have never been made.", "series": ["The ions of Co(CO)(NO)L (L neutral), in the gas"], "method": {"structure": "The lowest form found of the neutral, a singlet, from starts that the learned potential OrbMol-v2 proposed. It was relaxed in ωB97X-D3(BJ), in PySCF.", "cross_section": "The binary-encounter-Bethe (BEB) model of Kim and Rudd (Phys. Rev. A 50, 3954), a formula with no fitted constant, on the binding and kinetic energies of Hartree–Fock orbitals from PySCF 2.15.1. Those are in def2-TZVP. The level with the largest share (72%) of the orbital that ωB97X-D3(BJ)'s ion lacks is moved to ωB97M-V's vertical ionisation energy, as is any that lies above that, and the others keep Hartree–Fock's energies, which are often too deep. The rates depend strongly on those levels, so they're rougher than the peak. It's the total over all the ions that a collision gives, but leaves out excitation followed by autoionisation. Orbitals of like energies are listed together. Atoms beyond Ne have that basis uncontracted, and SBKJC core potentials, after Huo and Kim (Chem. Phys. Lett. 319, 576). Ionisation from those cores is left out.", "on_G₀W₀'s_levels": "The same sum, on ωB97X-D3(BJ)'s orbitals in that basis, with their binding energies from PySCF's G₀W₀ (density-fitted, by analytic continuation), and with no level moved. Each estimates a band of the photoelectron spectrum, without spin–orbit coupling, though beyond about 20 eV a real band often breaks up into satellites. Levels that DFT puts deeper than 40 eV only keep DFT's energies, and are marked so. A level's make-up is Löwdin's, in the free atoms' orbitals. Each spin has levels of its own, which only roughly stand for the ion's multiplets.", "dipole_and_polarisability": "ωB97M-V without its VV10 term, in PySCF, with all electrons in x2c-TZVPPall and diffuse functions. The polarisability is the electronic part alone, from the dipole in small static fields."}, "checks_against_measurements": ["On 1 measured peak cross section of a transition metal's compound, BEB on Hartree–Fock's levels is off by 0.30 Å² (2.0%), but that is too few to judge. BEB on G₀W₀'s levels is off by 9.7%.", "The rates, and the cross sections away from the peak, aren't checked.", "On 23 measured first photoelectron bands of transition metals' compounds (mostly closed shells), G₀W₀ is off by a mean of 0.25 eV (2.6%) and at most 0.7 eV, which passes the limit of 5% that was set beforehand. Their deeper levels aren't checked.", "On 16 measured polarisabilities (of hydrides, halides, three metallocenes and OsO4), ωB97M-V is off by a mean of 0.31 Å³ (3.6%), which passes the limit of 6% that was set beforehand, as do its trends. It had no case like this one, so this counts as unchecked."], "doubts": ["Some of these results are doubtful; see the notes after them."], "vertical_ionisation_energy_eV": {"ωB97M-V": 6.8, "PBE0-D3(BJ)": 6.83, "r²SCAN-D4": 6.96, "B2GP-PLYP-D3(BJ)": 7.54}, "Hartree–Fock_orbitals_[binding_eV,kinetic_eV,electrons]": [[8.3, 101.3, 1], [9.0, 102.4, 1], [9.2, 85.9, 1], [10.3, 118.8, 1], [10.6, 46.0, 1], [11.3, 35.3, 1], [11.8, 163.8, 1, "moved to the ionisation energy"], [12.2, 83.8, 1], [12.5, 63.9, 1], [12.8, 114.3, 1], [13.3, 47.7, 1], [13.9, 45.3, 1], [14.0, 158.0, 1], [14.7, 29.8, 1], [14.7, 40.4, 1], [15.1, 176.7, 1], [15.8, 124.1, 1], [16.3, 28.6, 2], [16.5, 172.0, 1], [16.7, 46.1, 1], [16.8, 28.1, 1], [16.8, 75.1, 1], [16.9, 65.1, 1], [17.4, 32.9, 1], [17.4, 47.1, 2], [17.5, 63.7, 2], [17.7, 43.0, 2], [17.9, 55.5, 2], [18.2, 54.9, 2], [18.8, 119.1, 1], [21.7, 75.8, 2], [22.0, 68.1, 1], [23.3, 26.5, 2], [25.9, 73.4, 1], [26.9, 34.1, 2], [30.3, 21.8, 2], [38.0, 72.3, 1], [40.7, 77.1, 3], [75.8, 113.3, 3], [83.9, 115.7, 3], [119.5, 59.9, 1], [126.4, 60.7, 1], [307.9, 436.0, 6], [423.9, 602.0, 2], [560.6, 794.4, 4]], "BEB_cross_section_Å²": {"8 eV": 0.0524, "10 eV": 0.28, "12 eV": 0.743, "15 eV": 1.78, "20 eV": 4.4, "30 eV": 9.42, "50 eV": 14.4, "70 eV": 16.1, "100 eV": 16.5, "200 eV": 14.3, "500 eV": 9.05, "1000 eV": 5.68}, "its_peak": {"eV": 93, "Å²": 16.6}, "BEB_rate_coefficient_for_Maxwellian_electrons_m³_per_s": {"kT = 2 eV": {"value": 4.4e-16, "with_the_methods'_highest_and_lowest_ionisation_energies": [3.8e-16, 4.4e-16]}, "kT = 3 eV": {"value": 2.9e-15, "with_the_methods'_highest_and_lowest_ionisation_energies": [2.7e-15, 2.9e-15]}, "kT = 5 eV": {"value": 1.8e-14, "with_the_methods'_highest_and_lowest_ionisation_energies": [1.7e-14, 1.8e-14]}, "kT = 10 eV": {"value": 9.6e-14, "with_the_methods'_highest_and_lowest_ionisation_energies": [9.4e-14, 9.6e-14]}}, "on_G₀W₀'s_levels": {"G₀W₀_levels_[binding_eV,kinetic_eV,electrons,make-up]": [[7.2, 95.2, 1, "33% N 2p, 30% O 2p"], [7.5, 92.1, 1, "34% N 2p, 32% O 2p"], [7.6, 145.5, 1, "65% Co 3d"], [7.7, 162.2, 2, "75% Co 3d"], [8.3, 117.5, 1, "41% Co 3d, 34% S 3p"], [8.4, 161.5, 1, "67% Co 3d"], [8.4, 189.0, 1, "86% Co 3d"], [8.8, 190.3, 1, "88% Co 3d"], [9.6, 149.2, 1, "62% Co 3d"], [10.4, 32.3, 1, "75% S 3p"], [10.6, 121.5, 1, "52% Co 3d, 31% S 3p"], [12.8, 32.2, 1, "47% S 3p, 24% C 2p"], [12.9, 44.7, 1, "40% S 3p, 22% C 2p"], [13.7, 59.9, 2, "48% O 2p, 40% N 2p"], [13.8, 30.3, 2, "55% C 2p, 22% H 1s"], [14.8, 76.1, 1, "31% O 2p"], [15.0, 50.7, 1, "35% C 2p, 20% C 2s"], [15.1, 34.3, 1, "53% C 2p, 30% H 1s"], [15.2, 29.6, 1, "58% C 2p, 35% H 1s"], [15.4, 53.8, 5, "55% O 2p, 20% C 2p"], [15.5, 42.2, 2, "40% C 2p, 34% O 2p"], [15.5, 61.5, 1, "29% O 2p, 20% C 2p"], [15.6, 37.1, 1, "45% C 2p"], [16.1, 39.3, 1, "38% C 2p"], [16.2, 25.4, 2, "55% C 2p, 28% H 1s"], [16.3, 32.8, 1, "43% C 2p"], [16.4, 56.1, 1, "33% O 2p"], [18.6, 69.3, 2, "48% O 2p, 22% C 2s"], [19.7, 73.0, 1, "36% N 2s, 20% O 2s"], [20.6, 28.0, 2, "29% S 3s, 24% H 1s"], [21.5, 74.6, 1, "40% N 2s, 22% O 2s"], [23.7, 35.0, 2, "53% C 2s, 34% H 1s"], [26.1, 21.5, 2, "39% S 3s, 31% C 2s"], [33.5, 74.9, 1, "48% O 2s, 26% N 2s"], [34.4, 78.0, 3, "55% O 2s"], [66.7, 113.6, 3, "99% Co 3p", "DFT's"], [69.2, 114.7, 3, "99% Co 3p", "DFT's"], [104.8, 59.9, 1, "98% Co 3s", "DFT's"], [107.1, 60.3, 1, "98% Co 3s", "DFT's"], [281.5, 435.5, 6, "99% C 1s", "DFT's"], [394.1, 601.4, 2, "100% N 1s", "DFT's"], [524.4, 793.7, 4, "100% O 1s", "DFT's"]], "BEB_cross_section_Å²": {"8 eV": 0.106, "10 eV": 0.758, "12 eV": 1.6, "15 eV": 3.04, "20 eV": 6.87, "30 eV": 13.0, "50 eV": 18.6, "70 eV": 20.2, "100 eV": 20.4, "200 eV": 17.3, "500 eV": 10.9, "1000 eV": 6.8}, "its_peak": {"eV": 87, "Å²": 20.5}, "BEB_rate_coefficient_for_Maxwellian_electrons_m³_per_s": {"kT = 2 eV": 8.9e-16, "kT = 3 eV": 5.2e-15, "kT = 5 eV": 2.8e-14, "kT = 10 eV": 1.4e-13}, "agreement": "Its first level, at 7.24 eV, is 6% above ωB97M-V's vertical ionisation energy. Its peak is 24% above that on Hartree–Fock's levels, and its rate at kT = 3 eV is 82% above theirs."}, "in_ωB97M-V": {"dipole_moment_D": 5.77, "mean_polarisability_Å³": 16.5}, "atoms_in_ωB97X-D3(BJ)_Å": "Co 0.000 0.000 0.000; C -1.035 0.760 -1.264; O -1.778 1.205 -2.013; N -0.551 -0.375 1.574; O -1.021 -0.657 2.620; C 1.322 -1.646 -2.567; S 1.807 -0.964 -0.979; C 2.139 -2.470 -0.060; H 2.160 -2.203 -3.010; H 1.062 -0.800 -3.217; H 0.446 -2.300 -2.456; H 2.975 -3.017 -0.517; H 1.240 -3.101 -0.021; H 2.409 -2.169 0.961", "notes_on_the_results": {"doubts": ["In ωB97M-V, Co(CO)(NO)(SMe2) is a mixture of spins (⟨S²⟩ is 1.28, against 0.00 for a pure singlet), and no energy is corrected for that.", "In ωB97M-V, Co(CO)(NO)(SMe2)⁺ at the neutral's structure is a mixture of spins (⟨S²⟩ is 1.45, against 0.75 for a pure doublet), and no energy is corrected for that.", "In B2GP-PLYP-D3(BJ), Co(CO)(NO)(SMe2)⁺ at the neutral's structure slid away from the electronic state that it started in."]}, "run_times": ["ωB97X-D3(BJ) relaxations of a neutral species, with its vibrations, and its single points in four functionals and with spin–orbit coupling, and its ions at that structure, its Hartree–Fock orbitals and its dipole in small fields, in PySCF (14 atoms): 2,002 s on 8 vCPUs (AMD EPYC).", "ωB97X-D3(BJ) single points of a neutral and its cation, with the neutral's Hartree–Fock orbitals and G0W0 levels, in PySCF (14 atoms): 454 s on 8 vCPUs (AMD EPYC)."]}